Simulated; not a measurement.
{"formula": "Mg14ZnGa", "space_group": "P-6m2", "property": "optical response and colour of a metal", "method": {"name": "r²SCAN", "program": "dft", "known_error": "In our tests on 21 metals, its reflectance near 633 nm missed the measured one by 4 percentage points in the median, but by 19 to 28 in copper, TiN and AuAl₂, and in an earlier test by 38 in VN."}, "notes": ["The spectrum is that of independent particles, without local fields or spin–orbit coupling. The free electrons' damping isn't calculated, but taken as 0.1 eV. The transitions between bands are smeared by 0.1 eV, and their lifetimes, which would smooth peaks and dips, are left out.", "A reflectance is a flat surface's at normal incidence, and the colour is that of its mirror reflection in daylight. They and ε are means over polarisations. The film is free-standing and has that mean ε, and the sunlight is AM1.5G. The sphere is far smaller than the wavelength, and a value for a range is a mean over photon energy.", "The lowest plasmon is taken as the first energy at which ε₁ rises through zero with an ε₂ under 2, or under 5 if that zero is sharp. The strongest peak of energy loss can lie far higher. Over 8 eV ε₁ often grazes zero, so the plasmon can be many eV wide, and another zero could have counted. Its energy hasn't been tested against measurement."], "structure": {"cell": {"a": 6.25, "c": 10.077}, "sites": [["Mg", "2g", 0, 0, 0.2501], ["Mg", "3j", 0.8339, 0.1661, 0], ["Mg", "3k", 0.8337, 0.1663, 0.5], ["Mg", "6n", 0.4971, 0.5029, 0.2488], ["Zn", "1c", "1/3", "2/3", 0], ["Ga", "1d", "1/3", "2/3", 0.5]], "relaxed_in": "r²SCAN", "starting_structure": "a calculated one from the Materials Project"}, "values": {"unscreened_plasma_energy_of_free_electrons_eV": 5.77, "least_unscreened_plasma_energy_over_polarisations_eV": 5.6, "polarisation_of_plasmon_and_onset": "none, as they are those of the mean ε", "lowest_plasmon_eV": 11.3, "interband_onset_eV": null, "reflectance_percent": {"450 nm": 90, "550 nm": 90, "633 nm": 89, "650 nm": 89}, "permittivity_at_633_nm": {"ε1": -35, "ε2": 14}, "interband_ε2": {"0.5 eV": 153, "0.75 eV": 148, "1 eV": 71, "1.25 eV": 55, "1.5 eV": 35, "2 eV": 12, "3 eV": 3.1, "5 eV": 0.57}, "plasmonic_quality_−ε1/ε2_at_633_nm": 2.6, "colour_CIELAB": {"L*": 96, "a*": 0, "b*": 0, "C*": 0}, "sunlight_absorbed_by_an_opaque_piece_percent": 12, "daylight_through_a_10_nm_film_percent": 19, "width_of_hyperbolic_range_eV": 0.0, "absorption_of_a_small_sphere_in_water_um2_per_um3": {"400 to 700 nm": 4.5, "700 to 1350 nm": 1.3}, "mean_interband_ε2_from_800_to_2500_nm": 89}, "ground_state": {"method": "r²SCAN", "program": "dft", "energy_above_hull_meV_per_atom": 36, "magnetic_order": "none"}, "notes_on_the_results": {"notes": ["The free electrons' plasma energy is 5.77 eV (5.6 across c and 6.1 along c). With the transitions between bands, the lowest plasmon lies at 11.30 eV, where the mean ε₁ rises through zero and ε₂, with the free electrons' part, is 0.10.", "The mean ε₂ of the transitions between bands is already over 1 at 0.3 eV, the lowest energy that is looked at, so no onset is given. But it falls under 1 higher up. Counting only energies below 5 eV, it stays there longest from 4.26 eV, and that stretch lasts up to 20 eV, as far as is looked. A clear window, in which it stays under 1 just above the plasmon, is looked for only where the plasmon lies under 5 eV.", "The absorption of a small sphere of it in water has no strong, clear peak between 0.5 and 5 eV, but rises to 254 μm² per μm³ by 5 eV. The sphere's plasmon needs ε₁ near −3.5 and a small ε₂."]}, "run_times": {"this_property": ["r²SCAN single point with independent-particle optics (16 atoms, 245 k-points, 186 bands, k·p interpolation between the k-points): 2.6 min on 4 vCPUs (Intel Xeon)."]}}